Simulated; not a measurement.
{"formula": "CuHgSCl", "space_group": "Pbam", "property": "effective masses", "method": {"name": "r²SCAN+rVV10 without spin–orbit coupling or phonons, as the bare bands' conductivity masses, averaged over each edge's carriers at 300 K", "program": "The DFT code and BoltzTraP2 26.3.1"}, "notes": ["A carrier's mass is the harmonic mean over directions.", "The distance to the next band is the least at one k-point, among the states within 0.1 eV of the edge.", "Spin–orbit coupling on its heavy atoms can change the masses markedly.", "Spin–orbit coupling splits a degenerate valence top, and can make the holes' density-of-states mass lighter.", "Values are capped at 50 mₑ. A heavier mass is only rough, and the interpolation's noise can make it far too light.", "Coordinates of k are in the reciprocal axes of the conventional cell.", "The remaining notes are on the crystal's structure and ground state.", "r²SCAN binds monovalent Cu in halides too weakly against divalent Cu and the metal, by 0.3 to 0.5 eV for each Cu atom in our tests against measurement. So it makes the real CuCl, CuBr and CuI unstable, and halides with less Cu too stable.", "r²SCAN+rVV10 puts Cu's and Ag's filled d levels too high, so such a compound's gap is typically 0.6 to 1.1 eV too narrow, and can close."], "caution": "Some of these results are doubtful; see the notes after them.", "structure": {"cell": {"a": 9.847, "b": 17.855, "c": 3.989}, "sites": [["Cu", "4g", 0.0664, 0.0668, 0], ["Cu", "4g", 0.0959, 0.625, 0], ["Hg", "4h", 0.0249, 0.2327, 0.5], ["Hg", "4h", 0.2445, 0.3909, 0.5], ["S", "4h", 0.0065, 0.366, 0.5], ["S", "4h", 0.0114, 0.9001, 0.5], ["Cl", "4g", 0.2245, 0.5148, 0], ["Cl", "4g", 0.2526, 0.23, 0]], "relaxed_in": "r²SCAN+rVV10", "starting_structure": "a measured one from the Crystallography Open Database"}, "values": {"electron_mass_mₑ": 0.33, "electron_masses_by_direction_mₑ": {"along b": 0.24, "along a": 0.32, "along c": 0.52}, "electron_density_of_states_mass_mₑ": 0.33, "effective_density_of_conduction_states_at_300_K_per_cm3": 4.7e+18, "conduction_bottom_at": "Γ", "distance_to_the_next_conduction_band_eV": 0.54, "hole_mass_mₑ": 1.4, "hole_masses_by_direction_mₑ": {"along c": 0.51, "along a": 9.6, "along b": "over 50"}, "hole_density_of_states_mass_mₑ": 4.1, "effective_density_of_valence_states_at_300_K_per_cm3": 2.1e+20, "valence_top_at": "zone-boundary point k = (0.5, 0.5, 0)", "distance_to_the_next_valence_band_eV": 0.0}, "ground_state": {"method": "r²SCAN+rVV10", "program": "dft", "energy_above_hull_meV_per_atom": 6, "magnetic_order": "none"}, "notes_on_the_results": {"notes": ["Holes, whose edge lies at the zone-boundary point k = (0.5, 0.5, 0): 0.51 mₑ along c, 9.62 along a and 69 along b, with a harmonic mean of 1.44. Their density-of-states mass, with all bands and valleys, is 4.06 mₑ. Two bands meet at the edge, to within 5 meV.", "The gap of these bands, 0.75 eV, is well under HSE06's with spin–orbit coupling, 1.79, so a light band's mass is probably too light.", "The remaining notes are on the crystal's structure and ground state.", "The crystal's strongest bonds, judged by their lengths, formed layers before its relaxation, and now form a three-dimensional network."], "on_the_method": {"known_error": "These bands' gap is far from HSE06's, which our tests don't cover, and a light band's mass can then be off by a factor of two or more."}}, "run_times": {"this_property": ["r²SCAN+rVV10 single point with band energies, 7 runs (32 atoms, 32 k-points): from 19 s (bands at 1 k-point) to 2.8 min (bands at 320 k-points) on 16 vCPUs (Intel Xeon), summing to 11 min.", "BoltzTraP2, band interpolation and Boltzmann transport (32 atoms, 13 bands, 369 irreducible k-points): 7 s on 4 vCPUs (Intel Xeon).", "Together these used 3.0 vCPU-hours."]}}